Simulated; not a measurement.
{"formula": "SbP4O12", "space_group": "P2_1", "property": "Bader charges", "method": {"name": "r²SCAN, with Bader's analysis of the density", "program": "our DFT code", "known_error": "In our tests on over 100 crystals, our DFT code's and VASP's mean charges of an element differed by 0.01 e in the median, and by about 0.3 e at most, in perchlorates, where our DFT code's match a calculation with all the electrons."}, "notes": ["Sites are numbered by element in the order of the structure's list, and are given only where an element's atoms differ by 0.05 e or more.", "A Bader charge is not an oxidation state: in a salt it's usually smaller, and in an alloy it also counts how the atoms share the space.", "Our own script averages the atoms' charges, and gives any maximum of the density on a bond between two like atoms of a non-metal or metalloid to those atoms.", "The values leave out spin–orbit coupling.", "The remaining notes are on the crystal's structure and ground state.", "r²SCAN can choose the wrong magnetic order, or give one to a crystal that really has none."], "caution": "The crystal's structure or ground state is in some doubt; see the notes after the results.", "structure": {"cell": {"a": 7.053, "b": 8.651, "c": 7.318, "beta": 89.62}, "sites": [["Sb", "2a", 0.2513, -0.0162, 0.2517], ["P", "2a", 0.0218, 0.1771, 0.6165], ["P", "2a", 0.0769, 0.4531, 0.0904], ["P", "2a", 0.4149, 0.253, 0.5658], ["P", "2a", 0.4405, 0.6432, 0.0886], ["O", "2a", 0.0011, 0.959, 0.1025], ["O", "2a", 0.0225, 0.0968, 0.811], ["O", "2a", 0.0458, 0.0606, 0.4677], ["O", "2a", 0.0684, 0.3103, 0.1958], ["O", "2a", 0.1506, 0.7778, 0.3932], ["O", "2a", 0.2041, 0.2821, 0.6364], ["O", "2a", 0.2953, 0.5075, 0.0659], ["O", "2a", 0.3492, 0.7992, 0.0659], ["O", "2a", 0.4145, 0.1928, 0.3764], ["O", "2a", 0.3886, 0.1103, 0.0266], ["O", "2a", 0.4948, 0.1252, 0.7023], ["O", "2a", 0.511, 0.4054, 0.5978]], "relaxed_in": "r²SCAN", "starting_structure": "a calculated one from the Materials Project"}, "values": {"mean_charges_e": {"Sb": 2.69, "P": 3.88, "O": -1.52}, "charges_of_unlike_sites_e": {"O1": -1.46, "O2": -1.61, "O3": -1.47, "O4": -1.5, "O5": -1.48, "O6": -1.6, "O7": -1.6, "O8": -1.49, "O9": -1.46, "O10": -1.48, "O11": -1.59, "O12": -1.47}, "mean_basin_volumes_Å3": {"Sb": 11.8, "P": 2.9, "O": 15.8}}, "ground_state": {"method": "r²SCAN", "program": "our DFT code", "energy_above_hull_meV_per_atom": 56, "magnetic_order": "antiferromagnetic"}, "notes_on_the_results": {"notes": ["The basins leave out 5% of the cell, where the density is under 0.001 electrons per bohr³.", "The remaining notes are on the crystal's structure and ground state.", "Another structure of this formula, one from the Materials Project in space group C2/c, lies 14 meV per atom below the crystal.", "In r²SCAN, a gap as narrow as this crystal's is often half the real one, or less.", "By the formula's charges, its Sb has a partly filled s shell, so in the real crystal those ions may split into two valences, and have no moments. In our tests the lowest forms of BaBiO₃, SrBiO₃ and BiO₂ had two Bi sites and no moments."]}, "run_times": {"this_property": ["Our DFT code, r²SCAN single point with Bader charges (34 atoms, 90 k-points, spin-polarised): 81 s on 16 vCPUs (AMD EPYC)."]}}